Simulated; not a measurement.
{"series": "CH3NC(CH2)NCH3* → CH3NCNCH3* + CH2* on CoSi₂(111)", "what_changes": "the layer that covers the face", "about": "These values are gathered from the members' own records, and the series may have further members that aren't given here. A pair of members is compared in the methods that have both. The methods disagree on it if two put it in opposite orders, each by more than any stated margin, and it's otherwise too close to tell if one is within that margin. Signs are counted likewise. A percentage is null where the mean size is within the margin. Agreement between methods doesn't show that they're right.", "quantities": [{"quantity": "the top above the reactants, in eV", "methods_and_checks": ["Plane-wave PAW DFT. rev-vdW-DF2 made the structures and vibrations, from starts that learned potentials proposed, and r²SCAN+rVV10, optB88-vdW and RPBE are single points on those structures. optB88-vdW is close kin to rev-vdW-DF2, so their agreement shows little. RPBE has no dispersion, so it binds large fragments too weakly, to the slab and to each other. A star marks what is adsorbed. Energies are electronic, with no zero-point energy unless they say so. PET-MAD ran with D3 dispersion. A covered cell keeps its whole layer, and no barrier to getting through that is counted. Against 15 barriers of small molecules on Ru, Rh, Ir and NiAl, derived from measurements (three are those of functionals that match molecular beams, one of them RPBE), the mean absolute error was 0.41 eV (46% of the mean size) in rev-vdW-DF2, 0.50 (55%) in r²SCAN+rVV10, 0.35 (39%) in optB88-vdW and 0.16 (18%) in RPBE. On average rev-vdW-DF2 put the 7 from the gas 0.56 eV (77%) too low, the 5 splittings on the surface 0.29 eV (31%) too low and the 3 recombinations 0.28 eV (22%) too high. In rev-vdW-DF2, 29 differences between them of over 0.2 eV (0.87 on average) were 58% off, and 86% had the right sign. So rev-vdW-DF2 missed our pass mark (0.2 eV and 25%, with differences under 50% off and 85% right in sign). RPBE met it. Trends between faces are barely tested. No measured case had a halogen, a precursor or a large ligand, or was on Mo or a silicide. That check is of clean faces. Among spectators only two values were checked, water's binding among O on Ru and CO's barrier to burning among O on Rh (with 0.44 of a layer, against the measured 0.5), and the mean absolute error was 0.18 eV (20% of the mean size) in rev-vdW-DF2, 0.33 (37%) in r²SCAN+rVV10, 0.18 (21%) in optB88-vdW and 0.27 (30%) in RPBE. These are too few for a pass."], "members": [{"member": "Cl*, 6 in the cell, or 5.4 a nm²", "note": "Its own record lists doubts.", "rev-vdW-DF2": 1.06, "r²SCAN+rVV10": 1.06, "optB88-vdW": 1.02, "RPBE": 1.01}, {"member": "Si*, 18 in the cell, or 16.1 a nm²", "note": "Its own record lists doubts.", "rev-vdW-DF2": 1.94, "r²SCAN+rVV10": 2.15, "optB88-vdW": 1.89, "RPBE": 1.86}], "agreement": {"margin": 0.05, "all methods but RPBE": {"on_each_member's_sign": {"agree": 2, "disagree": 0}, "on_each_pair's_order": {"agree": 1, "disagree": 0}}, "all methods": {"on_each_member's_sign": {"agree": 2, "disagree": 0}, "on_each_pair's_order": {"agree": 1, "disagree": 0}}, "r²SCAN+rVV10 against rev-vdW-DF2": {"on_each_member's_sign": {"agree": 2, "disagree": 0}, "on_each_pair's_order": {"agree": 1, "disagree": 0}, "mean_difference": 0.105, "mean_absolute_difference_as_percent_of_the_mean_size": 7.0, "mean_absolute_difference_in_changes_between_members_as_percent_of_their_mean_size": 23.9}, "optB88-vdW against rev-vdW-DF2": {"on_each_member's_sign": {"agree": 2, "disagree": 0}, "on_each_pair's_order": {"agree": 1, "disagree": 0}, "mean_difference": -0.045, "mean_absolute_difference_as_percent_of_the_mean_size": 3.0, "mean_absolute_difference_in_changes_between_members_as_percent_of_their_mean_size": 1.1}, "RPBE against rev-vdW-DF2": {"on_each_member's_sign": {"agree": 2, "disagree": 0}, "on_each_pair's_order": {"agree": 1, "disagree": 0}, "mean_difference": -0.065, "mean_absolute_difference_as_percent_of_the_mean_size": 4.3, "mean_absolute_difference_in_changes_between_members_as_percent_of_their_mean_size": 3.4}}}]}